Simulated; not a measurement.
{"formula": "Y5Si3C", "space_group": "P6_3/mcm", "property": "surface energy and work function", "of": {"face": "(1 0 -1 0)", "termination": "Si, with Y at 0.57 Å beneath it as cut"}, "method": {"name": "r²SCAN on a slab", "program": "dft", "known_error": "In our r²SCAN tests, work functions were 0.2 eV too low on average and up to 0.7 (37 faces of 16 crystals), and five elements' mean surface energies within 21% of measurement; compounds' are untested."}, "notes": ["The surface stress is rough: in our test on one face of a metal, it went from 0.8 to 1.9 N/m with the mesh and the thickness.", "The cut breaks 21.9 Y–Si (3.02 to 3.10 Å) bonds per nm², for the two new faces together.", "The slab is bare and stoichiometric. A learned potential (PET-OMat) chose its cut and starting positions, from which r²SCAN relaxed it, with its middle held. A reconstruction may have been missed, and no other thickness was tried."], "values": {"surface_energy_J_per_m2": 1.38, "work_function_eV": 4.77, "tensile_surface_stress_averaged_over_directions_N_per_m": 0.3, "outer_atoms_move_out_from_slab_middle_A": {"Si": -0.17}}, "structure": {"cell": {"a": 8.448, "c": 6.476}, "sites": [["Y", "4d", "1/3", "2/3", 0], ["Y", "6g", 0.2217, 0, 0.25], ["Si", "6g", 0.5888, 0, 0.25], ["C", "2b", 0, 0, 0]], "relaxed_in": "r²SCAN", "starting_structure": "a calculated one from the Materials Project", "slab": {"atoms": 36, "thickness_A": 14.6, "surface_cell": {"a": 6.48, "b": 8.45, "gamma": 90.0}}}, "ground_state": {"method": "r²SCAN", "program": "dft", "energy_above_hull_meV_per_atom": 48, "magnetic_order": "none"}, "run_times": {"this_property": ["The learned potential PET-OMat, first guess at the structure, which DFT may not use (18 atoms): 10 s on 4 vCPUs (AMD EPYC).", "The learned potential PET-OMat, screening and relaxations of candidate slabs, 3 runs (at most 112 atoms): from 84 s (1 face) to 8.3 min (12 faces) on 16 vCPUs, summing to 11 min.", "r²SCAN relaxation in a fixed cell, 4 runs (cell with vacuum): from 47 s (36 atoms, 30 k-points, 5 steps) to 4.2 min (108 atoms, 12 k-points, 7 steps) on 16 vCPUs (AMD EPYC), summing to 11 min.", "r²SCAN single point, 8 runs: from 33 s (36 atoms, 63 k-points, cell with vacuum) to 3.4 min (108 atoms, 24 k-points, cell with vacuum) on 16 vCPUs (AMD EPYC), summing to 13 min.", "Together these used 9.5 vCPU-hours.", "These runs were for 4 cuts of its faces together."]}}